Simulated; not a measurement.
{"formula": "Sc3AsO7", "space_group": "C222_1", "property": "Bader charges", "method": {"name": "r²SCAN, with Bader's analysis of the density", "program": "our DFT code", "known_error": "In our tests on over 100 crystals, our DFT code's and VASP's mean charges of an element differed by 0.01 e in the median, and by about 0.3 e at most, in perchlorates, where our DFT code's match a calculation with all the electrons."}, "notes": ["Sites are numbered by element in the order of the structure's list, and are given only where an element's atoms differ by 0.05 e or more.", "A Bader charge is not an oxidation state: in a salt it's usually smaller, and in an alloy it also counts how the atoms share the space.", "Our own script averages the atoms' charges, and gives any maximum of the density on a bond between two like atoms of a non-metal or metalloid to those atoms.", "The remaining notes are on the crystal's structure and ground state.", "The gap in r²SCAN is typically 20 to 30% too narrow, by our tests."], "structure": {"cell": {"a": 6.989, "b": 9.729, "c": 6.885}, "sites": [["Sc", "4a", 0.0318, 0, 0], ["Sc", "8c", 0.2326, 0.268, 0.7546], ["As", "4a", 0.5018, 0, 0], ["O", "4b", 0, 0.1285, 0.25], ["O", "4b", 0, 0.5646, 0.25], ["O", "4b", 0, 0.8576, 0.25], ["O", "8c", 0.1806, 0.3718, 0.0362], ["O", "8c", 0.1964, 0.3775, 0.4708]], "relaxed_in": "r²SCAN", "starting_structure": "a calculated one from the Alexandria database"}, "values": {"mean_charges_e": {"Sc": 2.13, "As": 2.94, "O": -1.33}, "charges_of_unlike_sites_e": {"O1": -1.4, "O2": -1.3, "O3": -1.36, "O4": -1.32, "O5": -1.31}, "mean_basin_volumes_Å3": {"Sc": 8.5, "As": 5.7, "O": 12.3}}, "ground_state": {"method": "r²SCAN", "program": "our DFT code", "energy_above_hull_meV_per_atom": 18, "magnetic_order": "none"}, "run_times": {"this_property": ["Our DFT code, r²SCAN single point with Bader charges (22 atoms, 192 k-points): 48 s on 4 vCPUs (AMD EPYC)."]}}